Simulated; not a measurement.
{"formula": "CaHfTi2O7", "space_group": "P-1", "property": "point defect", "of": {"defect": "Hf on Ti's site", "site": ["Ti", "2i", 0.0838, 0.4774, 0.2531]}, "method": {"name": "DD-RSH-CAM supercell at one k-point, with the atoms held where r²SCAN left them after a search in PBEsol, and corrected for its size", "program": "VASP 6.6.1, with our DFT code for the band gap and the permittivities, and pydefect 0.10.1 for the correction"}, "notes": ["An electron that might trap itself beside it wasn't sought. This Hf has no valence electron left to give once the defect's charge is 0, so at +2 the further holes are on the host's atoms. Only the nearest neighbours are listed, so longer bonds may be left out.", "The remaining notes are on the crystal's structure and ground state.", "In a wide-gap oxide of Ti, V, Nb, Ta, Mo or W, the gap in r²SCAN is typically 0 to 15% below the measured edge of absorption, by our tests."], "caution": "Some of these results are doubtful; see the notes after them.", "values": {"host_band_gap_eV": 5.85, "stable_charges": null, "transition_levels": [{"charges": "+2/+1", "above_valence_band_eV": null, "below_conduction_band_eV": null}, {"charges": "+1/0", "above_valence_band_eV": null, "below_conduction_band_eV": null}]}, "structure": {"cell": {"a": 7.188, "b": 7.216, "c": 11.335, "alpha": 81.03, "beta": 80.87, "gamma": 60.64}, "sites": [["Ca", "2i", 0.0002, 0.2451, 0.0095], ["Ca", "2i", 0.2527, 0.4995, 0.4998], ["Hf", "2i", 0.2544, 0.9989, 0.4756], ["Hf", "2i", 0.4993, 0.7551, 0.9739], ["Ti", "2i", 0.0838, 0.4774, 0.2531], ["Ti", "2i", 0.1272, 0.8768, 0.2454], ["Ti", "2i", 0.3589, 0.6341, 0.7475], ["Ti", "2i", 0.374, 0.1287, 0.7515], ["O", "2i", 0.0381, 0.882, 0.4178], ["O", "2i", 0.0666, 0.2226, 0.7858], ["O", "2i", 0.0775, 0.838, 0.7825], ["O", "2i", 0.1111, 0.3256, 0.4015], ["O", "2i", 0.1655, 0.3927, 0.1032], ["O", "2i", 0.2111, 0.8764, 0.0706], ["O", "2i", 0.2444, 0.4458, 0.7219], ["O", "2i", 0.2991, 0.5553, 0.2784], ["O", "2i", 0.3397, 0.9248, 0.2933], ["O", "2i", 0.3774, 0.1166, 0.5823], ["O", "2i", 0.3798, 0.705, 0.5734], ["O", "2i", 0.3808, 0.1247, 0.9207], ["O", "2i", 0.3841, 0.5344, 0.9163], ["O", "2i", 0.4438, 0.8353, 0.792]], "relaxed_in": "r²SCAN", "starting_structure": "a guess, made by putting other elements into another crystal's structure, and relaxing or resizing it with learned potentials"}, "ground_state": {"method": "r²SCAN", "program": "our DFT code", "energy_above_hull_meV_per_atom": 0, "magnetic_order": "none"}, "notes_on_the_results": {"notes": ["Charges from +2 to −2 were calculated, in a supercell of 132 atoms whose images lie 12.4 Å apart. There, at one mean-value k-point, away from Γ, VASP relaxed 21 defect structures with PBEsol, and then, with r²SCAN, the best at each charge that the defect held. A relaxation stops, often at its first step in the second functional, once it is predicted to gain under 4 meV more in the first or 8 meV in the second, and that gain is counted. One that runs out of steps may have up to 50 meV left. The size correction (after Kumagai and Oba) uses a static permittivity of 37 to 56 by axis. Of three sites it is on the one that is lowest at a charge of 0, by 0.05 and 0.19 eV in PBEsol. Its other charges were started only there, and on another site its levels may differ. Of the four sites that Ti has, only three were calculated.", "VASP then ran DD-RSH-CAM on three of the defect's structures and on the perfect cell, with the atoms held. Those are the states that were stable in r²SCAN or might become so, with any other spin that lay lowest in PBEsol but that neither of the two could hold, and the hybrid hasn't tested any other charge. The valence-band top is the perfect cell's highest level, moved by r²SCAN's step from its k-point to the true top, and the gap of 5.9 eV is DD-RSH-CAM's by our DFT code. These values leave out spin–orbit coupling, which hardly changes the ground state's gap. DD-RSH-CAM's share of exact exchange falls from 100% at short range to 20% at long range, which is the inverse of the crystal's electronic permittivity, and is half way between at 0.3 Å. Where a band edge is made of d levels whose shell isn't full, DD-RSH-CAM's gap can be far too wide: by 1 to 3 eV in the monoxides from MnO to NiO (Liu et al., 2020, J. Phys.: Condens. Matter 32, 015502). In our tests it is 0.7 eV too wide in TiO₂, whose shell is empty, and in LiCoO₂, whose cobalt has no moment, it is 6.5 eV where HSE06 gives 4.2.", "The study in r²SCAN has these doubts. A hole traps itself beside it by 0.81 eV, and in the perfect crystal by 0.81 eV, so the defect hardly binds it, and the energy and levels at a charge of +1 aren't counted. The hybrid ran only on its structures, so a level beside a charge of +1 isn't settled here either.", "As the Fermi level rises through the gap, the defect's charge seems to go from +2 to +1, then 0. (+2/+1) isn't settled, and came out 0.24 eV above the valence-band top and 5.62 eV below the conduction-band bottom. (+1/0) isn't settled, and came out 1.44 eV above the valence-band top and 4.41 eV below the conduction-band bottom. No negative state was found to be stable in the gap.", "Counting from the valence-band top, the study from r²SCAN's energies, in HSE06's gap of 4.6 eV, has (+1/0) at 0.81 eV. That puts (+1/0) 3.82 eV below HSE06's conduction-band bottom. That study's energy at a charge of +1 isn't plain r²SCAN's, whose self-interaction tends to spread a carrier. The trapped hole's energy is taken from its orbital, as calculated in the same structure without that carrier. Not all of that study's levels are settled.", "At a charge of 0, it has 6 O at 1.95 to 2.37 Å, where Ti had 5 O at 1.81 to 2.12 Å, and lies 0.4 Å off the site. At a charge of +1, with one unpaired electron and 84% of the atoms' spin on two O, it has 6 O at 1.95 to 2.33 Å, where Ti had 5 O at 1.81 to 2.12 Å, and lies 0.4 Å off the site. At a charge of +2, it has 6 O at 1.90 to 2.29 Å, where Ti had 5 O at 1.81 to 2.12 Å (of which 2 O are now 2.38 to 3.24 Å away), and lies 1.0 Å off the site, and one O atom has moved 1.0 Å off its site, and two O have formed a bond of 1.50 Å.", "At a charge of +2, DD-RSH-CAM leaves a force of 1.1 eV/Å, net of any in the perfect cell, on an atom, so that state might gain up to some tenths of an eV by relaxing. With self-interaction taken out, the study in r²SCAN traps a hole 0.81 eV from the valence-band top, at a charge of +1. Methods can differ by half an eV or more on such a carrier, even on one structure.", "Where Hf has a partly filled d or f shell, its levels are less sure, since its structures and spins come from semilocal functionals, and a hybrid too can misplace such a shell. That near the valence-band top, and at so high a charge, (+2/+1) may not lie in the gap at all, given the error of the correction for the cell's size."], "on_the_method": {"known_error": "This sort of defect wasn't checked systematically, but donors' levels deeper than 0.1 eV were 0.4 eV from measured ones on average, and anion vacancies' 0.2 eV."}}, "run_times": {"this_property": ["Our DFT code, r²SCAN DFPT permittivity and Born charges with their ground state (44 atoms, 24 k-points, further k-points of its own for the field's response): 93 s on 16 vCPUs (Intel Xeon).", "Our DFT code, RPA@r²SCAN dielectric matrix at one q-point with its ground state (44 atoms, 4 k-points, 2,102 empty bands, 100 eV screening cutoff): 5.9 min on 16 vCPUs (Intel Xeon).", "Our DFT code, DD-RSH-CAM single point (44 atoms, 12 k-points): 2.9 min on 16 vCPUs (AMD EPYC).", "Our DFT code, DD-RSH-CAM's screened stand-in single point with band energies (44 atoms, 12 k-points, bands at 5 k-points): 11 min on 16 vCPUs (Intel Xeon).", "Our DFT code, r²SCAN single point (44 atoms, 24 k-points): 7 s on 16 vCPUs (AMD EPYC).", "Our DFT code, HSE06 single point with band energies (44 atoms, 12 k-points, bands at 5 k-points): 4.2 min on 16 vCPUs (AMD EPYC).", "Our DFT code, r²SCAN single point with band energies (44 atoms, 48 k-points, bands at 4 k-points): 13 s on 16 vCPUs (AMD EPYC).", "Our DFT code, r²SCAN DFPT Γ-point phonons, permittivity and Born charges with their ground state (44 atoms, 24 k-points, further k-points of its own for the field's response): 12 min on 16 vCPUs (Intel Xeon).", "pydefect, finite-size charge corrections, 32 runs: 2 to 5 s each on 4 vCPUs, summing to 82 s.", "Its runs, timed or not, include those on the perfect crystal, and the semilocal search for the defect's structures."]}}